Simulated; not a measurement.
{"film": "amorphous InGaZnO₄", "defect": "an oxygen vacancy", "method": "Plane-wave PAW DFT in VASP 6.6.1, with the potentials In_d, Ga_d_GW, Zn, O and H, at 450 eV, in a periodic amorphous cell of about 72 metal atoms, made self-consistent at the one k-point (¼, ¼, ¼). Each run begins with a rough one in PBEsol, which in a charged cell gives a BRMIX warning, as it starts from neutral atoms. Every run is a single point at a structure that r²SCAN relaxed in our DFT code, in a cell that a learned potential had quenched. A defect's structure is a minimum from a search about one site. It needn't be the lowest there, nor its charge the stable one. The cell has one defect for about 100 O, and a uniform background cancels any charge. Its O are matched to the perfect film's by the least movement, which also names any vacant site, and a distance from the defect is from the nearest of that site and its H. r²SCAN and LAK are meta-GGAs, and HSE06 is a screened hybrid. A quadrupole coupling, as NMR sees it, is C_Q = eQV_zz/h, where V_zz is the largest principal value in size of the electric field gradient at the nucleus, with the atoms at rest and no spin. η is that tensor's asymmetry, from 0 to 1, and near 1 the sign of C_Q means little. Q is 2.85783 for ²H, −25.58 for ¹⁷O, 772 for ¹¹⁵In, 107 for ⁷¹Ga and 122 for ⁶⁷Zn, in mb (Pyykkö, Mol. Phys. 116, 1328, 2018), the last good to 8%. The cores are frozen, so their polarisation is left out. The atoms described are any H, any hydroxyl's O, the nearest metal to any H on metal and, where electrons are trapped, the nearby metal or pair of metals whose spheres gain most s electrons in r²SCAN. Beside an H, those must also match the metals that hold the electrons in our DFT code. If that leaves no O or no metal, the most changed one is added, which is that within 4 Å whose 1s level the defect moves most, up or down. In, Ga and Zn count as bonded to O within 2.65, 2.35 and 2.5 Å, and to H within 2.45, 2.2 and 2.25, and H to O within 1.3.", "film's_making": "The film is modelled by 8 cubic, periodic and stoichiometric cells of 168 atoms, with no surface and no hydrogen of their own. A learned potential cooled each from a melt, at 10 K/ps from 1,900 to 700 K, at no pressure. r²SCAN relaxed the cells to zero pressure, though a cube keeps a shear stress of about 1 GPa, and aged them: it put a vacancy (neutral, and +2) or a proton at each O, or a hydride beside each metal atom, relaxed, undid that and relaxed again, and kept any form that was over 0.04 eV lower with no O–O or metal–metal bond. A wider search can still find lower ones. A sputtered or ALD film isn't made so, and its structure may differ.", "known_errors": "Against PySCF's r²SCAN with all electrons in 11 small molecules, the gradients at In, Ga and Zn were on average 10 to 12% too small with the usual potentials, and 2 to 4% with semicore ones, which free the next s and p shells. With either they were about 4% too small at O, and 3% too large at H. In four cells of amorphous InGaZnO₄, semicore potentials raised In's by 10%, Ga's by 9% and Zn's by 4%. No value here is corrected for that. In five defects' cells with the usual potentials, a cutoff of 600 eV or four k-points moved an element's in r²SCAN by under 1% on average. No larger cell was tried, and no second code has repeated a film.", "lab_check": "Against seven measured couplings of Zn, Ga and O in crystalline oxides and hydroxides, r²SCAN's median miss was 20%, which misses our bar of 15%, LAK's 20% and HSE06's 18%. r²SCAN's were 20 to 26% too small at three Ga, 43% at the one Zn, and up to 17% too large at three O. With semicore potentials, which we tried afterwards, its median miss was 18%. We found none at In or H, or in a film.", "series": "Quadrupole couplings: oxygen vacancies in amorphous InGaZnO₄", "cell": {"name": "cell 3, site 72", "atoms_with_no_defect": "In24 Ga24 Zn24 O96", "side_Å": 12.92, "film's_density_g/cm³": 5.84}, "charge": "+2", "metals_about_the_vacant_site_in_the_perfect_film": "In2GaZn", "atoms_within_4_Å_of_the_defect_or_described_below,_by_their_numbers_in_this_cell,_xyz_in_Å": "the vacant site: 0.00 0.00 0.00; O 94: -2.18 0.64 -1.00; Zn 63: 0.91 0.42 -2.31; In 17: 1.74 -0.66 1.72; O 160: -0.61 -2.15 -1.55; Ga 30: -1.92 1.94 0.31; In 15: -2.30 -1.38 -0.62; O 164: -0.46 2.79 -0.35; O 92: 0.92 -2.50 1.22; O 139: -1.63 1.43 2.01; O 80: 2.10 -0.93 -1.88; O 100: 1.83 1.50 1.97; Zn 60: -1.82 -0.43 2.48; O 141: 0.14 -0.33 3.15; O 165: -2.19 -1.91 1.35; Zn 67: 0.90 -3.05 -0.64; O 124: 2.15 1.98 -1.83; O 82: -0.50 1.23 -3.21; O 88: 3.51 -0.98 0.58; Ga 25: 1.19 3.34 -1.08; Ga 45: 0.58 1.50 3.39; Zn 50: 3.66 0.12 -1.26; Ga 35: -2.43 1.14 -2.91", "nuclei": [{"nucleus": "¹⁷O of atom 80", "is": "the most changed O within 4 Å", "neighbours_(and_how_many_O_each_metal_has)": "Zn at 1.85 Å (3 O), Zn at 1.97 Å (5 O), In at 2.09 Å (5 O)", "from_the_defect_Å": 2.97, "in_the_perfect_film": "Zn at 1.90 Å (4 O), Zn at 1.93 Å (5 O), In at 2.05 Å (5 O)", "moved_from_there_Å": 0.17, "in_the_perfect_film_in_r²SCAN": {"C_Q_MHz": 5.05, "η": 0.66}, "C_Q_MHz": {"r²SCAN": 3.94, "LAK": 3.72, "HSE06": 4.09}, "η": {"r²SCAN": 0.86, "LAK": 0.87, "HSE06": 0.89}}, {"nucleus": "⁶⁷Zn of atom 63", "is": "the most changed metal within 4 Å", "neighbours": "O at 1.85, 1.86 and 2.04 Å; nearest metal Ga at 2.94 Å", "from_the_defect_Å": 2.52, "in_the_perfect_film": "O at 1.90, 1.94, 2.05 and 2.10 Å; nearest metal Zn at 2.89 Å", "moved_from_there_Å": 0.48, "in_the_perfect_film_in_r²SCAN": {"C_Q_MHz": -21.2, "η": 0.66}, "C_Q_MHz": {"r²SCAN": 48.8, "LAK": 49.3, "HSE06": 49.6}, "η": {"r²SCAN": 0.81, "LAK": 0.79, "HSE06": 0.88}}], "other_atoms_within_4_Å": {"columns": "the atom (and its neighbours), its distance from the defect in Å, C_Q in MHz in the perfect film in r²SCAN, the same here in r²SCAN, LAK and HSE06, and η here in r²SCAN", "rows": ["O 94 (InGa2, was InGa2Zn) 2.48 3.35 6.21 5.83 6.40 0.25", "In 17 (5 O, was 6 O) 2.53 128 306 301 326 0.12", "O 160 (InGaZn) 2.72 5.20 4.92 4.54 5.16 0.20", "Ga 30 (4 O) 2.75 16.9 -15.0 -15.1 -15.7 0.74", "In 15 (4 O, was 5 O) 2.75 -122 -133 -131 -139 0.63", "O 164 (Ga3) 2.85 5.02 5.16 4.82 5.38 0.49", "O 92 (InGaZn) 2.93 5.50 5.87 5.44 6.11 0.43", "O 139 (GaZn2, was GaZn3) 2.96 -3.90 4.27 3.98 4.38 0.67", "O 100 (In2Ga) 3.07 5.88 6.15 5.74 6.37 0.34", "Zn 60 (4 O) 3.11 17.8 23.0 23.5 23.7 0.38", "O 141 (InGaZn2) 3.17 -2.95 3.34 3.23 3.46 0.28", "O 165 (In2Zn) 3.20 5.89 5.47 5.07 5.70 0.54", "Zn 67 (4 O) 3.25 17.7 18.3 18.7 18.4 0.22", "O 124 (InGaZn2) 3.44 3.95 -3.13 -2.89 3.30 0.98", "O 82 (Ga2Zn) 3.48 5.26 5.49 5.19 5.66 0.56", "O 88 (In2Zn2) 3.69 -3.34 -2.90 -2.80 -3.09 0.57", "Ga 25 (4 O) 3.71 24.6 20.9 21.1 21.8 0.63", "Ga 45 (4 O) 3.75 10.0 -19.2 -19.3 -20.4 0.38", "Zn 50 (5 O) 3.87 40.3 38.8 39.7 39.0 0.70", "Ga 35 (5 O) 3.96 -7.1 -5.2 -5.3 -5.4 0.75"]}, "run_times": ["r²SCAN ground state, with core levels and field gradients, in VASP, 2 runs (167 to 168 atoms): 440 to 535 s each on 16 vCPUs (AMD EPYC).", "LAK ground state, with core levels and field gradients, in VASP (167 atoms): 1,265 s on 16 vCPUs (Intel Xeon).", "HSE06 ground state, with core levels and field gradients, in VASP (167 atoms): 2,923 s on 16 vCPUs (Intel Xeon)."]}